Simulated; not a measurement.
{"formula": "Cu2NiF6", "space_group": "C2/m", "property": "magnetic ground state among collinear orders", "method": {"name": "r²SCAN+U (U = 2.4 eV on Ni)", "program": "dft", "known_error": "On oxides and halides with a U in our tests, it told rightly whether a magnet has a net moment or is an antiferromagnet in 158 of 184, missed measured ordered moments by 0.3 μB on average, and gave an order to 10 of 11 that really have none. Its competing phases and elements may have used one too. Put on one zero, their energies agreed within 0.13 meV per atom in nine of ten, but about one magnetic run in fifty ended in another state."}, "notes": ["The moments are spins alone, and a site's is that within a sphere whose radius is about 0.4 of its atom's shortest bond.", "A label such as F1 counts that element's sites, in the structure's order."], "caution": "Some of these results are doubtful; see the notes after them.", "values": {"magnetic_order": "ferrimagnetic", "kind_of_order_is_decided_in_this_method": true, "net_moment_μB_per_formula_unit": 0.0, "site_moments_μB": {"Cu": 0.76, "Ni": -1.73, "F1": 0.07, "F2": 0.04}, "list_of_orders_from_another_structure_or_filling": [{"order": "spins opposed in 2/3 of the Cu–Cu pairs at 2.96 Å and 2/3 of the Cu–Ni pairs at 3.67 Å", "energy_meV_per_magnetic_atom": -59}, {"order": "spins opposed in 1/3 of the Cu–Cu pairs at 2.96 Å and half of the Cu–Ni pairs at 3.67 Å", "energy_meV_per_magnetic_atom": -54}, {"order": "spins opposed in 2/3 of the Cu–Cu pairs at 2.96 Å and half of the Cu–Ni pairs at 3.67 Å", "energy_meV_per_magnetic_atom": -49}, {"order": "the ground state's order (spins opposed in none of the Cu–Cu pairs at 2.96 Å and all of the Cu–Ni pairs at 3.67 Å)", "energy_meV_per_magnetic_atom": -22}, {"order": "parallel spins", "energy_meV_per_magnetic_atom": 0}, {"order": "spins opposed in all of the Cu–Cu pairs at 2.96 Å and half of the Cu–Ni pairs at 3.67 Å", "energy_meV_per_magnetic_atom": 23}]}, "structure": {"cell": {"a": 5.392, "b": 8.397, "c": 4.469, "beta": 94.75}, "sites": [["Cu", "4g", 0, 0.3273, 0], ["Ni", "2c", 0, 0, 0.5], ["F", "4i", 0.3393, 0, 0.7641], ["F", "8j", 0.147, 0.1663, 0.2514]], "relaxed_in": "r²SCAN+U (U = 2.4 eV on Ni)", "starting_structure": "a calculated one from the Alexandria database"}, "ground_state": {"method": "r²SCAN+U", "program": "dft", "energy_above_hull_meV_per_atom": 46}, "notes_on_the_results": {"notes": ["By their coarse meshes of k-points, the list's energies can be several meV off.", "The crystal's relaxation began in space group P-31m with 9 atoms in the primitive cell, and didn't keep that symmetry.", "Spins are parallel out to 2.99 Å, and opposed in all of the Cu–Ni pairs at 3.54 Å and in all at 3.66 Å.", "This is the lowest state found from 14 collinear starts. The list's distances and energies, per Cu or Ni atom, are from rougher runs with fewer k-points, on the structure to which parallel spins first relaxed. With the two compared states relaxed and with the full k-points, this state lies 23 meV per Cu or Ni atom below parallel spins. The order that is lowest in the list was relaxed too, and ended clearly higher. The list leaves out further states, from −31 up. In the list, the states at −22, 0 and +23 are metals.", "Parallel spins gain 198 meV per Cu or Ni atom on leaving the crystal's symmetry, under which the electrons share a degenerate level's orbitals equally. That comes from filling some of those orbitals rather than others, together with the distortion, and mostly from the filling if the atoms hardly move. The comparison of the orders allows for it.", "The list is from before parallel spins gained 198 meV per Cu or Ni atom, so its differences hold much of that gain, and aren't couplings of the spins.", "The crystal has moments on Cu, which has no U, and in our tests on such compounds the gap in r²SCAN+U was typically a third of HSE06's."]}}